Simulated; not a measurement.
{"formula": "RbCuFe(PO4)2", "space_group": "P2_1/c", "property": "a calculation that gave no result", "of": {"calculation": "magnetocrystalline anisotropy", "settings": {"functional": "r2SCAN", "self-consistent": false}}, "method": {"name": "magnetocrystalline anisotropy, for the crystal as relaxed in r²SCAN+U (U = 3 eV on Cu and 2.5 eV on Fe)", "program": "dft"}, "notes": ["The remaining notes are on the crystal's structure and ground state.", "In our tests on ten oxides and oxychlorides of divalent Cu, the gap in r²SCAN with a U missed measured ones by 0.4 eV on average, and was from 1.0 too narrow to 0.4 too wide.", "r²SCAN+U can choose the wrong magnetic order, or give one to a crystal that really has none.", "Where Cu is beyond divalent, the gap and the moments can be false: r²SCAN with a U gave both to LaCuO₃, whose films are paramagnetic metals (Wang et al., arXiv:2504.07369, 2025)."], "structure": {"cell": {"a": 8.086, "b": 9.932, "c": 9.234, "beta": 116.37}, "sites": [["Rb", "4e", 0.1577, 0.1346, 0.0754], ["Cu", "4e", 0.4273, 0.1188, 0.5578], ["Fe", "4e", 0.2289, 0.6239, 0.2455], ["P", "4e", 0.1217, 0.5887, 0.8577], ["P", "4e", 0.4938, 0.1584, 0.8607], ["O", "4e", 0.0307, 0.5099, 0.2465], ["O", "4e", 0.102, 0.7104, 0.7497], ["O", "4e", 0.1062, 0.6312, 0.01], ["O", "4e", 0.3124, 0.5222, 0.9026], ["O", "4e", 0.3408, 0.6103, 0.4888], ["O", "4e", 0.3563, 0.2377, 0.8983], ["O", "4e", 0.394, 0.0375, 0.7451], ["O", "4e", 0.4505, 0.7432, 0.7548]], "relaxed_in": "r²SCAN+U (U = 3 eV on Cu and 2.5 eV on Fe)", "starting_structure": "a measured one from the Crystallography Open Database"}, "ground_state": {"method": "r²SCAN+U", "program": "dft", "energy_above_hull_meV_per_atom": 0, "magnetic_order": "antiferromagnetic"}, "notes_on_the_results": {"notes": ["The anisotropy is not settled, since the spins' response to spin–orbit coupling comes out unstable. An unstable response may be the method's fault, or the calculated collinear order may be no minimum."]}, "run_times": {"this_calculation": ["r²SCAN single point with force-theorem magnetic anisotropy, stopped by an error, 2 runs (104 atoms, 12 k-points, spin-polarised): 8.4 to 9.6 min each on 16 vCPUs (AMD EPYC).", "r²SCAN single point with force-theorem magnetic anisotropy, stopped by an error (104 atoms, 12 k-points, spin-polarised): 13 min on 32 vCPUs (Intel Xeon).", "Together these used 12 vCPU-hours."]}}